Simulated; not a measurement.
{"formula": "SrAg2Sn2", "space_group": "I4/mmm", "property": "Bader charges", "method": {"name": "r²SCAN, with Bader's analysis of the density", "program": "our DFT code", "known_error": "In our tests on over 100 crystals, our DFT code's and VASP's mean charges of an element differed by 0.01 e in the median, and by about 0.3 e at most, in perchlorates, where our DFT code's match a calculation with all the electrons."}, "notes": ["A Bader charge is not an oxidation state: in a salt it's usually smaller, and in an alloy it also counts how the atoms share the space.", "Our own script averages the atoms' charges, and gives any maximum of the density on a bond between two like atoms of a non-metal or metalloid to those atoms.", "Electrons between the atoms, as in an electride, count as an atom's unless the density has a maximum there.", "The values leave out spin–orbit coupling.", "The remaining notes are on the crystal's structure and ground state.", "A crystal with this formula and space group has been made, but this one began from another, predicted structure, and needn't have the same arrangement of atoms."], "values": {"mean_charges_e": {"Sr": 1.43, "Ag": -0.63, "Sn": -0.09}, "mean_basin_volumes_Å3": {"Sr": 21.2, "Ag": 26.0, "Sn": 27.9}}, "structure": {"cell": {"a": 4.625, "c": 12.071}, "sites": [["Sr", "2a", 0, 0, 0], ["Ag", "4e", 0, 0, 0.3884], ["Sn", "4d", 0, 0.5, 0.25]], "relaxed_in": "r²SCAN", "starting_structure": "a calculated one from the Alexandria database"}, "ground_state": {"method": "r²SCAN", "program": "our DFT code", "energy_above_hull_meV_per_atom": 95, "magnetic_order": "none"}, "notes_on_the_results": {"notes": ["The remaining notes are on the crystal's structure and ground state.", "The crystal lies 95 meV per atom above another structure of this formula, a measured one (COD 7209363) in space group I4/mmm too but with its atoms arranged differently."]}, "run_times": {"this_property": ["Our DFT code, r²SCAN single point with Bader charges (5 atoms, 800 k-points): 8 s on 4 vCPUs (AMD EPYC)."]}}